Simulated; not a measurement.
{"formula": "CaLa2Cu9", "space_group": "R-3m", "property": "optical response and colour of a metal", "method": {"name": "r²SCAN", "program": "dft", "known_error": "In our tests on 21 metals, its reflectance near 633 nm missed the measured one by 4 percentage points in the median, but by 19 to 28 in copper, TiN and AuAl₂, and in an earlier test by 38 in VN."}, "notes": ["The spectrum is that of independent particles, without local fields or spin–orbit coupling. The free electrons' damping isn't calculated, but taken as 0.1 eV. The transitions between bands are smeared by 0.1 eV, and their lifetimes, which would smooth peaks and dips, are left out.", "A reflectance is a flat surface's at normal incidence, and the colour is that of its mirror reflection in daylight. They and ε are means over polarisations. The film is free-standing and has that mean ε, and the sunlight is AM1.5G. The sphere is far smaller than the wavelength, and a value for a range is a mean over photon energy.", "r²SCAN puts the filled d bands of Cu too high, so any transitions from them begin too low, in a true metal by some tenths of an eV. r²SCAN misplaces the f levels of La, so the transitions from or to them are unreliable.", "The lowest plasmon is taken as the first energy at which ε₁ rises through zero with an ε₂ under 2, or under 5 if that zero is sharp. The strongest peak of energy loss can lie far higher. Over 8 eV ε₁ often grazes zero, so the plasmon can be many eV wide, and another zero could have counted. Its energy hasn't been tested against measurement."], "structure": {"cell": {"a": 5.19, "c": 25.388}, "sites": [["Ca", "3a", 0, 0, 0], ["La", "6c", 0, 0, 0.1424], ["Cu", "3b", 0, 0, 0.5], ["Cu", "6c", 0, 0, 0.3315], ["Cu", "18h", 0.1635, 0.8365, 0.4118]], "relaxed_in": "r²SCAN", "starting_structure": "a calculated one from the Alexandria database"}, "values": {"unscreened_plasma_energy_of_free_electrons_eV": 3.02, "least_unscreened_plasma_energy_over_polarisations_eV": 2.54, "polarisation_of_plasmon_and_onset": "across c", "lowest_plasmon_eV": 11.42, "interband_onset_eV": null, "reflectance_percent": {"450 nm": 57, "550 nm": 63, "633 nm": 68, "650 nm": 69}, "permittivity_at_633_nm": {"ε1": -12, "ε2": 16}, "interband_ε2": {"0.5 eV": 136, "0.75 eV": 82, "1 eV": 50, "1.25 eV": 37, "1.5 eV": 28, "2 eV": 16, "3 eV": 9.2, "5 eV": 6.2}, "plasmonic_quality_−ε1/ε2_at_633_nm": 0.72, "colour_CIELAB": {"L*": 84, "a*": 1, "b*": 5, "C*": 6}, "sunlight_absorbed_by_an_opaque_piece_percent": 31, "daylight_through_a_10_nm_film_percent": 28, "width_of_hyperbolic_range_eV": 0.0, "absorption_of_a_small_sphere_in_water_um2_per_um3": {"400 to 700 nm": 21, "700 to 1350 nm": 3.7}, "mean_interband_ε2_from_800_to_2500_nm": 61}, "ground_state": {"method": "r²SCAN", "program": "dft", "energy_above_hull_meV_per_atom": 53, "magnetic_order": "none"}, "notes_on_the_results": {"notes": ["The free electrons' plasma energy is 3.02 eV (3.2 across c and 2.5 along c). The plasmon is given for light polarised across c, where the crystal conducts best. With the transitions between bands, the lowest plasmon lies at 11.42 eV, where that polarisation's ε₁ rises through zero and ε₂, with the free electrons' part, is 1.2.", "For light polarised across c, the ε₂ of the transitions between bands is already over 1 at 0.3 eV, the lowest energy that is looked at, so no onset is given. A clear window, in which it stays under 1 just above the plasmon, is looked for only where the plasmon lies under 5 eV.", "The absorption of a small sphere of it in water has no strong, clear peak between 0.5 and 5 eV, but rises to 84 μm² per μm³ by 5 eV. The sphere's plasmon needs ε₁ near −3.5 and a small ε₂.", "From 0.3 eV, the lowest energy that is looked at, to 0.46 eV, ε₁ is negative for one polarisation and positive for another. But to count as hyperbolic it has to be larger in size than ε₂ in both, and no such range is 0.05 eV wide. Within that stretch it comes nearest at 0.31 eV, where ε is −28 + 241i across c and 20 + 164i along c."]}, "run_times": {"this_property": ["r²SCAN single point with independent-particle optics (12 atoms, 338 k-points, 169-point k-mesh for the optics, 192 bands, k·p interpolation between the k-points): 2.6 min on 4 vCPUs (Intel Xeon)."]}}